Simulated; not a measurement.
{"formula": "Ba2HoTaO6", "space_group": "I4/m", "property": "Seebeck coefficient against doping and temperature", "of": {"carriers": "holes"}, "method": {"name": "Boltzmann equation at a constant relaxation time, on r²SCAN's bands with spin–orbit coupling", "program": "VASP 6.6.1 and BoltzTraP2 26.3.1", "known_error": "In our only tests with gaps over 1 eV in r²SCAN, on three oxides and TiCoSb, whose gaps reach 2.2 eV, it fell short of all 14 measured coefficients, typically by a third."}, "notes": ["The bands are VASP's, with its own PAW files, since our DFT code can't give spin–orbit coupling with the PAW files that we made to hold 4f in the core. So their gap without the coupling can differ from the ground state's.", "BoltzTraP2 interpolated the bands from 279 k-points that symmetry leaves distinct, and misses further points near the edges by about 1 meV.", "Each mass is that of one parabolic band with as many holes and the same conductivity or Seebeck coefficient.", "The values without an axis are for grains of all orientations side by side.", "While one sign of carrier conducts, the coefficient depends on how the relaxation time changes with energy, and not on its length. The second set of values has scattering in proportion to the density of states, which in doped crystals missed measurements by more, nearly always falling short, and sometimes had the wrong sign.", "Doping only moves the Fermi level in the static crystal's bands, which is crude at 10²¹ per cm³. Phonon drag and polarons are left out, and whether the crystal can be so doped or so heated isn't calculated.", "The remaining notes are on the crystal's structure and ground state.", "Ho is calculated as trivalent, with its 4f electrons held in the core, so their moment and levels are left out. Its PAW file is pslibrary's, regenerated with an added f projector that was set by agreement with VASP.", "The gap in r²SCAN is usually too narrow, but the 4f levels that are left out, above all Pr's and Tb's, can really lie inside a wide gap, and make the real one narrower still.", "With spin–orbit coupling a gap in r²SCAN is usually too narrow, so it needn't be nearer the real one than the gap without.", "The ground state's values with spin–orbit coupling are our DFT code's without it, plus the changes that VASP finds in r²SCAN, since our DFT code can't add it with our PAW files that hold 4f electrons in the core."], "caution": "Some of these results are doubtful; see the notes after them.", "structure": {"cell": {"a": 5.954, "c": 8.454}, "sites": [["Ba", "4d", 0, 0.5, 0.25], ["Ho", "2a", 0, 0, 0], ["Ta", "2b", 0, 0, 0.5], ["O", "4e", 0, 0, 0.2638], ["O", "8h", 0.2423, 0.2856, 0]], "relaxed_in": "r²SCAN", "starting_structure": "a calculated one from the Materials Project"}, "values": {"net_doping_per_cm3": [1e+18, 1e+19, 1e+20, 1e+21], "seebeck_coefficient_microvolt_per_K": {"300 K": [773, 575, 377, 185], "600 K": [841, 643, 444, 247], "900 K": [876, 677, 479, 281]}, "seebeck_coefficient_with_scattering_by_density_of_states_microvolt_per_K": {"300 K": [740, 542, 346, 167], "600 K": [821, 623, 425, 230], "900 K": [855, 656, 458, 260]}, "seebeck_coefficient_by_axis_microvolt_per_K": {"a": {"300 K": [785, 586, 388, 194], "600 K": [849, 650, 452, 254], "900 K": [881, 683, 484, 286]}, "c": {"300 K": [758, 559, 362, 171], "600 K": [828, 630, 432, 236], "900 K": [865, 667, 469, 271]}}, "conductivity_over_relaxation_time_1e18_per_ohm_m_s": {"300 K": [0.011, 0.11, 1.1, 11], "600 K": [0.01, 0.1, 1.0, 10], "900 K": [0.0096, 0.096, 0.96, 9.5]}, "conductivity_over_relaxation_time_by_axis_1e18_per_ohm_m_s": {"a": {"300 K": [0.0096, 0.096, 0.96, 9.7], "600 K": [0.0098, 0.098, 0.98, 9.8], "900 K": [0.0094, 0.094, 0.93, 9.3]}, "c": {"300 K": [0.014, 0.14, 1.4, 13], "600 K": [0.012, 0.12, 1.2, 11], "900 K": [0.01, 0.1, 1.0, 10]}}, "fermi_level_below_the_valence_band_top_eV": {"300 K": [-0.17, -0.11, -0.05, 0.02], "600 K": [-0.39, -0.27, -0.15, -0.02], "900 K": [-0.63, -0.45, -0.27, -0.08]}, "conductivity_mass_in_electron_masses": {"300 K": [2.5, 2.5, 2.6, 2.6], "600 K": [2.7, 2.7, 2.7, 2.7], "900 K": [2.9, 2.9, 2.9, 3.0]}, "seebeck_mass_in_electron_masses": {"300 K": [8.7, 8.7, 8.7, 8.4], "600 K": [7.4, 7.4, 7.4, 7.2], "900 K": [6.4, 6.4, 6.4, 6.3]}, "highest_power_factor_over_relaxation_time_1e10_W_per_m_K2_s": {"300 K": 37, "600 K": 63, "900 K": 75}, "doping_at_that_power_factor_per_cm3": {"300 K": 1e+21, "600 K": 1e+21, "900 K": 1e+21}, "seebeck_coefficient_at_that_power_factor_microvolt_per_K": {"300 K": 185, "600 K": 247, "900 K": 281}, "gap_of_these_bands_eV": 3.97}, "ground_state": {"method": "r²SCAN", "program": "our DFT code", "energy_above_hull_meV_per_atom": 0, "magnetic_order_without_4f_moments": "none"}, "notes_on_the_results": {"notes": ["The bands have a gap of 3.97 eV, against a gap of 4.08 eV without spin–orbit coupling. The 4f electrons of Ho are held in the core. That leaves out their moments, which would scatter the carriers, and their levels, which may lie in the gap and trap them.", "Within 0.3 eV of their top, the valence bands have maxima at Γ (one valley, shared by 2 bands), at the zone-boundary point k = (0, 0, 1) (one valley, 0.01 eV lower), at Γ (one valley, 0.07 eV lower) and at Γ (one valley, shared by 2 bands, 0.10 eV lower). Here k is in the reciprocal axes of the conventional cell. Valleys with a barrier of under 15 meV between them count as one.", "The highest power factor is sought among the dopings of 10¹⁷ to 10²¹ per cm³ that give the coefficient the carriers' own sign, and leave the Fermi level within 0.5 eV of the gap. At 300, 600 and 900 K it is still rising at one of those limits.", "The remaining notes are on the crystal's structure and ground state.", "The ground state's band edges weren't searched for again with spin–orbit coupling, so its gap with that may be too wide."]}, "run_times": {"this_property": ["VASP, r²SCAN single point, 2 runs (10 atoms): 57 s (3×3×3 k-mesh, light settings) and 2.7 min (5×5×5 k-mesh) on 4 vCPUs (AMD EPYC).", "VASP, r²SCAN single point with band energies (10 atoms, 4×4×4 k-mesh, bands at 97 k-points): 6.1 min on 4 vCPUs (AMD EPYC).", "VASP, r²SCAN+SOC single point with band energies, 3 runs (10 atoms, 4×4×4 k-mesh): from 8.2 min (bands at 39 k-points) to 26 min (bands at 198 k-points) on 16 vCPUs (AMD EPYC), summing to 45 min.", "BoltzTraP2, band interpolation and Boltzmann transport (10 atoms, 24 bands, 279 irreducible k-points): 12 s on 4 vCPUs (AMD EPYC).", "BoltzTraP2, band interpolation and search for valleys (10 atoms, 24 bands, 279 irreducible k-points): 5 s on 4 vCPUs (AMD EPYC).", "Together these used 13 vCPU-hours."]}}